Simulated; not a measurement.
{"formula": "YbCoGe2", "space_group": "Cmcm", "property": "orbital make-up of the electronic states", "method": {"name": "r²SCAN, with Löwdin's projections of the states", "program": "our DFT code", "known_error": "In our tests on 61 crystals, our DFT code and VASP agreed within 0.05 eV on a centre and 1 point on a share nine times in ten, but another choice of orbitals often changes a share by 10 to 60% of itself, and typically moves a centre by 0.1 eV, or by 0.3 for an early metal's d and 0.7 for a metal's p."}, "notes": ["Our DFT code projects the states on free atoms' orbitals, made orthogonal by Löwdin's method, and our own script averages over energy, so counts and shares are approximate.", "A shell's centre is the mean energy of the middle 80% of its filled states, over all its element's atoms, and its marks are the means around their 10% and 90% points. Its count includes its share of the bonds, so a formally empty shell has one too.", "Energies are from the Fermi level, and states are counted down to −12 eV, or −17 for Yb 5d, Ge 4s and Ge 4p. A shell may have gaps between its marks, so its centre is a mean and needn't be a level. Weight in a distant band can pull a mark far out, and the centre too.", "Densities of states are of both spins, and are converged to about 5%, except beside narrow peaks and in dips. Those at the Fermi level are averaged over about 0.1 eV, so beside a steep edge they take in its tail.", "The rest of the states lies in shells that aren't named, such as most elements' outer s, or in no orbital, as between the atoms. Most metals' empty p shells aren't projected on, so their neighbours' counts and shares take in part of that weight.", "The d shell of Yb is wide enough to take in part of the neighbours' states, so its weight in the filled states and at the Fermi level can be too high.", "These states are calculated without spin–orbit coupling, which would split Yb 4f.", "The remaining notes are on the crystal's structure and ground state.", "r²SCAN binds trivalent Yb too weakly, by about 0.6 eV for each Yb atom beyond its usual error, and divalent YbCl₂ by 0.4, in our tests against measurement. It also puts Yb's filled 4f levels too high, which narrows the gap of a compound of divalent Yb or closes it. r²SCAN puts the magnetic metals Cr, Fe and Co too low in energy beside many of their compounds, so one that has been made can seem unstable, most of all where that element is among its competing phases."], "caution": "The crystal's structure or ground state is in some doubt; see the notes after the results.", "structure": {"cell": {"a": 4.166, "b": 16.548, "c": 4.063}, "sites": [["Yb", "4c", 0, 0.1087, 0.25], ["Co", "4c", 0, 0.319, 0.25], ["Ge", "4c", 0, 0.4548, 0.25], ["Ge", "4c", 0, 0.7505, 0.25]], "relaxed_in": "r²SCAN", "starting_structure": "a calculated one from the Materials Project"}, "values": {"filled_shells": {"Yb 5d": {"electrons_per_atom": 2.0, "centre_eV": -4.03, "lower_mark_eV": -10.2, "upper_mark_eV": -0.5}, "Yb 4f": {"electrons_per_atom": 13.7, "centre_eV": -0.35, "lower_mark_eV": -0.5, "upper_mark_eV": -0.3}, "Co 3d": {"electrons_per_atom": 8.0, "centre_eV": -1.58, "lower_mark_eV": -3.4, "upper_mark_eV": -0.5}, "Ge 4s": {"electrons_per_atom": 1.3, "centre_eV": -9.01, "lower_mark_eV": -11.3, "upper_mark_eV": -4.7}, "Ge 4p": {"electrons_per_atom": 2.8, "centre_eV": -3.34, "lower_mark_eV": -7.1, "upper_mark_eV": -1.0}}, "states_at_the_fermi_level_per_eV_per_atom": 0.86, "mean_states_per_eV_per_atom_in_ranges_from_the_fermi_level": {"−1.5 to 0 eV": 3.31, "−0.3 to 0 eV": 3.59, "0 to 0.3 eV": 0.61, "0 to 1.5 eV": 0.43}, "shares_at_the_fermi_level_percent": {"Yb 4f": 36, "Co 3d": 30, "Ge 4p": 17, "Yb 5d": 12, "Ge 4s": 2, "the rest": 3}, "states_at_the_fermi_level_per_eV_per_atom_of_its_element": {"Yb 5d": 0.43, "Yb 4f": 1.25, "Co 3d": 1.02, "Ge 4s": 0.033, "Ge 4p": 0.29}}, "ground_state": {"method": "r²SCAN", "program": "our DFT code", "energy_above_hull_meV_per_atom": 13, "magnetic_order": "none"}, "notes_on_the_results": {"notes": ["Within 1.5 eV of the Fermi level the density of states, per eV and atom and averaged over about 0.1 eV, is highest (14.17) at −0.35 eV. It stays above half of that from −0.47 to −0.23 eV. Within 1.5 eV of the Fermi level it is lowest (0.33) at the upper end of that range.", "The remaining notes are on the crystal's structure and ground state.", "Learned potentials relaxed some other structures of this formula and put them higher, and DFT didn't calculate them, so one may still be lower.", "Spin–orbit coupling takes the ground state's density of states at the Fermi level from 0.86 to 1.45 per eV per atom. So large a change may come from a sharp peak, and is then unreliable."]}, "run_times": {"this_property": ["Our DFT code, r²SCAN single point with density of states (8 atoms, 9×9×9 k-mesh, 16×16×16 k-mesh for the density of states): 50 s on 16 vCPUs (AMD EPYC)."]}}